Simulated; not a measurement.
{"formula": "Mn2(SO4)3", "space_group": "R-3", "property": "electric field gradients and quadrupole couplings", "method": {"name": "r²SCAN+U (U = 1.7 eV on Mn)", "program": "dft", "known_error": "In our tests on 74 crystals, none a known magnet or with a U, 83 quadrupole couplings lay typically 10% from the measured ones, but small ones can be far off, and in four salts with nearly degenerate d orbitals Fe's Mössbauer splittings were mostly 1.6 to 3 times too large."}, "notes": ["The gradients are for atoms at rest. Vzz is the tensor's principal value of largest size. A coupling is the size of eQVzz/h, for the isotope's tabulated quadrupole moment Q (Stone, IAEA, INDC(NDS)-0833, 2021). A site's number counts its element's sites in the structure's order.", "The gradients are those of the magnetic state, whose order, uneven filling of the orbitals or slight distortion can give a site a gradient or an asymmetry that the structure's symmetry forbids. Where it makes a site's atoms differ, the largest is given. An NQR line leaves out the hyperfine field of that order, which would split it.", "The remaining notes are on the crystal's structure and ground state.", "In our tests on oxides of divalent Mn or Ni, the gap in r²SCAN with a U was mostly too narrow, by up to 1.8 eV.", "r²SCAN+U can choose the wrong magnetic order, or give one to a crystal that really has none."], "caution": "Some of these results are doubtful; see the notes after them.", "values": {"sites": {"Mn1": {"Vzz_1e21_V_per_m2": -2.12, "asymmetry": 0.0, "Vzz_axis": "along c", "isotope": "55Mn", "quadrupole_coupling_size_MHz": 16.9, "highest_NQR_line_MHz": 5.07}, "Mn2": {"Vzz_1e21_V_per_m2": -0.26, "asymmetry": 0.0, "Vzz_axis": "along c", "isotope": "55Mn", "quadrupole_coupling_size_MHz": 2.07, "highest_NQR_line_MHz": 0.622}, "S": {"Vzz_1e21_V_per_m2": 3.06, "asymmetry": 0.91, "isotope": "33S", "quadrupole_coupling_size_MHz": 5.13, "highest_NQR_line_MHz": 2.9}, "O1": {"Vzz_1e21_V_per_m2": 13.7, "asymmetry": 0.07, "isotope": "17O", "quadrupole_coupling_size_MHz": 8.51, "highest_NQR_line_MHz": 2.55}, "O2": {"Vzz_1e21_V_per_m2": 13.1, "asymmetry": 0.1, "isotope": "17O", "quadrupole_coupling_size_MHz": 8.1, "highest_NQR_line_MHz": 2.42}, "O3": {"Vzz_1e21_V_per_m2": 14.8, "asymmetry": 0.53, "isotope": "17O", "quadrupole_coupling_size_MHz": 9.16, "highest_NQR_line_MHz": 2.62}, "O4": {"Vzz_1e21_V_per_m2": 15.2, "asymmetry": 0.29, "isotope": "17O", "quadrupole_coupling_size_MHz": 9.38, "highest_NQR_line_MHz": 2.77}}}, "structure": {"cell": {"a": 8.08, "c": 23.14}, "sites": [["Mn", "6c", 0, 0, 0.1441], ["Mn", "6c", 0, 0, 0.3409], ["S", "18f", 0.0157, 0.303, 0.2535], ["O", "18f", 0.0481, 0.2323, 0.1995], ["O", "18f", 0.052, 0.8255, 0.0853], ["O", "18f", 0.0848, 0.8605, 0.7036], ["O", "18f", 0.0971, 0.8745, 0.3899]], "relaxed_in": "r²SCAN+U (U = 1.7 eV on Mn)", "starting_structure": "a calculated one from the Alexandria database"}, "ground_state": {"method": "r²SCAN+U", "program": "dft", "energy_above_hull_meV_per_atom": 14, "magnetic_order": "antiferromagnetic"}, "notes_on_the_results": {"notes": ["By Löwdin's projections, Mn1's d orbitals hold 5.14 electrons, and dxy + dx²−y² − (dxz + dyz)/2 − dz² is −0.01, with z along the axis of Vzz; Mn2's d orbitals hold 4.89 electrons, and dxy + dx²−y² − (dxz + dyz)/2 − dz² is −0.02, with z along the axis of Vzz. These counts move charge from anions to cations, so they compare only between sites with like neighbours, and to about 0.03 electron. A positive imbalance makes Vzz more positive, but uneven p orbitals, which aren't counted, often outweigh it.", "Where the asymmetry is near 1, Vzz's sign and axis say little.", "The remaining notes are on the crystal's structure and ground state.", "The crystal lies 14 meV per atom above another structure of this formula, one from the Materials Project in space group P2_1/c."]}, "run_times": {"this_property": ["r²SCAN+U single point with electric field gradients (34 atoms, 98 k-points, spin-polarised): 56 s on 16 vCPUs (AMD EPYC).", "r²SCAN+U single point (34 atoms, 98 k-points, spin-polarised): 68 s on 16 vCPUs (AMD EPYC).", "Together these used 33 vCPU-minutes."]}}